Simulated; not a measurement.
{"formula": "Ca2RuF8", "space_group": "C2/m", "property": "relaxed structure and formation energy", "method": {"name": "r²SCAN", "program": "dft", "known_error": "On oxides and halides in our tests, it missed measured formation enthalpies by 0.07 eV per atom and volumes by 1% on average. Its competing phases and elements may have used one too. Put on one zero, their energies agreed within 0.13 meV per atom in nine of ten, but about one magnetic run in fifty ended in another state."}, "notes": ["A learned potential took the relaxation's first steps, and DFT finished it. No distortion of lower symmetry was looked for, except any that an order of spins or orbitals brings, so the crystal may be unstable against one.", "The hull is built from a list of measured and predicted phases of these elements, in the same method. Most of those were relaxed by a learned potential and then loosely by DFT, which in a few left the potential's cell as it was.", "In our tests the cohesive energies of 22 transition metals missed by 0.4 eV per atom on average, and a compound carries its elements' errors in proportion.", "A label such as F1 counts that element's sites, in the structure's order.", "The formation energy is relative to fcc Ca, hcp Ru and F₂ molecules.", "Our list of phases has no other structure of this formula, so none was compared.", "Its gap is called direct or indirect in the zone of the magnetic cell, which is twice as large as the crystal's primitive cell and folds its bands.", "The calculation leaves out spin–orbit coupling, which is strong on Ru, and can change or remove the moments, and with them the order and any gap.", "r²SCAN can choose the wrong magnetic order, or give one to a crystal that really has none."], "caution": "Some of these results are doubtful; see the notes after them.", "values": {"formation_energy_eV_per_atom": -3.232, "energy_above_hull_meV_per_atom": 0, "cohesive_energy_eV_per_atom": 4.82, "band_gap_eV": 1.03, "gap_is_direct": false, "least_direct_gap_eV": 1.05, "density_g_per_cm3": 3.73, "volume_Å3_per_atom": 13.48, "magnetic_order": "antiferromagnetic", "kind_of_order_is_decided_in_this_method": true, "net_moment_μB_per_formula_unit": 0.0, "dimensions_of_bonding": 3, "is_polar": false, "nearest_neighbours_Å": {"Ru–F": 1.86, "Ca–F": 2.24}, "neighbours": {"Ca": "8 F at 2.24 to 2.51 Å [CaF₈ triangular dodecahedron]", "Ru": "6 F (2 at 1.86 and 4 at 1.96 Å) [RuF₆ octahedron, angles 85 to 95°]", "F1": "1 Ru at 1.86 Å and 1 Ca at 2.36 Å", "F2": "3 Ca (1 at 2.24, 1 at 2.32 and 1 at 2.35 Å)", "F3": "1 Ru at 1.96 Å and 2 Ca at 2.34 and 2.51 Å"}, "shortest_distances_of_other_pairs_Å": {"Ca–Ru": 3.58, "Ca–Ca": 3.61}, "lowest_mixture_of_other_formulas": [{"formula": "CaRuF6", "space_group": "R-3", "share_of_atoms": 0.727, "formation_energy_eV_per_atom": -2.841, "structure_is_by_analogy": true}, {"formula": "CaF2", "space_group": "Fm-3m", "share_of_atoms": 0.273, "formation_energy_eV_per_atom": -4.245, "structure_is_from": "the Materials Project"}], "energy_above_that_mixture_meV_per_atom": -8}, "structure": {"cell": {"a": 9.609, "b": 7.253, "c": 4.519, "beta": 109.64}, "sites": [["Ca", "4i", 0.3435, 0, 0.6399], ["Ru", "2a", 0, 0, 0], ["F", "4i", 0.1213, 0, 0.7551], ["F", "4i", 0.4095, 0, 0.1909], ["F", "8j", 0.1356, 0.182, 0.2662]], "relaxed_in": "r²SCAN", "before_relaxation": {"source": "a guess, made by putting other elements into another crystal's structure, and relaxing or resizing it with learned potentials", "space_group": "C2/m", "cell": {"a": 9.632, "b": 7.26, "c": 4.5, "beta": 109.88}, "sites": [["Ca", "4i", 0.3434, 0, 0.6358], ["Ru", "2a", 0, 0, 0], ["F", "4i", 0.125, 0, 0.7624], ["F", "4i", 0.41, 0, 0.1895], ["F", "8j", 0.1347, 0.1826, 0.2698]]}}, "notes_on_the_results": {"notes": ["Through its 8 F, Ca shares edges with 4 Ca and 1 Ru, and corners with 2 Ca and 3 Ru. Through its 6 F, Ru shares edges with 2 Ca, and corners with 6 Ca.", "The relaxed crystal is itself among the listed phases, one built by analogy with a form of Ca₂RhF₈.", "Without a U, the gap in r²SCAN of a compound with moments on an open d shell can be several times too narrow."]}, "run_times": {"relaxation_and_ground_state": ["The learned potential PET-MAD, first guess at the structure, which DFT may not use (11 atoms): 14 s on 4 vCPUs (AMD EPYC).", "r²SCAN single point, 7 runs (11 atoms): from 8 s (147 k-points, light settings) to 16 s (160 k-points, spin-polarised, light settings) on 4 vCPUs (AMD EPYC), summing to 88 s.", "r²SCAN single point, 7 runs (spin-polarised): from 9 s (22 atoms, 72 k-points, light settings) to 16 s (22 atoms, 128 k-points) on 16 vCPUs (AMD EPYC), summing to 75 s.", "r²SCAN relaxation (11 atoms, 147 k-points, spin-polarised, 6 steps): 14 s on 16 vCPUs (AMD EPYC).", "r²SCAN single point with band energies, 2 runs (22 atoms, 128 k-points, spin-polarised): 16 s (bands at 35 k-points) and 36 s (bands at 84 k-points) on 16 vCPUs (AMD EPYC).", "Together these used 44 vCPU-minutes."]}}